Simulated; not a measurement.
{"formula": "ZrP2S6", "space_group": "P4_2/m", "property": "electronic permittivity and Born charges", "method": {"name": "HSE06 perturbation theory, with the ions held, on the structure from r²SCAN", "program": "dft", "known_error": "In our tests of HSE06 on 19 crystals without moments, the electronic permittivity was typically 2% from the measured one, and at worst 35% too low."}, "notes": ["The indices and the reflectance, at normal incidence, hold well below the gap and above the vibrations, and the polarisability is by Clausius and Mossotti's relation. A single permittivity is a mean over directions, and the single index and the reflectance follow from the mean electronic permittivity. The principal indices are listed lowest first, and the birefringence is their spread.", "Tensors have x along a and y in the plane of a and b, and a Born tensor is that of the atom at its site's listed position, with a row for each direction of the field. An element's sites are numbered in the structure's order.", "The structure's stability wasn't tested in HSE06.", "The remaining notes are on the crystal's structure and ground state.", "The gap in r²SCAN is typically 20 to 30% too narrow, by our tests."], "structure": {"cell": {"a": 6.799, "c": 9.548}, "sites": [["Zr", "2e", 0, 0, 0.25], ["P", "4j", 0.0554, 0.3431, 0], ["S", "4j", 0.1807, 0.8405, 0], ["S", "8k", 0.2071, 0.3067, 0.1791]], "relaxed_in": "r²SCAN", "starting_structure": "a calculated one from the Materials Project"}, "values": {"electronic_permittivity": 5.32, "refractive_index": 2.31, "principal_refractive_indices": [2.182, 2.182, 2.535], "birefringence": 0.353, "reflectance_below_the_gap": 0.156, "electronic_polarisability_Å3_per_formula_unit": 31.1, "electronic_permittivity_tensor": [[4.76, 0, 0], [0, 4.76, 0], [0, 0, 6.43]], "born_charges_e": [{"site": "Zr", "mean": 4.09, "tensor": [[3.67, -0.57, 0], [0.57, 3.67, 0], [0, 0, 4.93]]}, {"site": "P", "mean": 2.16, "tensor": [[0.82, 0.08, 0], [-0.37, 2.61, 0], [0, 0, 3.05]]}, {"site": "S1", "mean": -1.4, "tensor": [[-0.53, -0.14, 0], [-0.31, -1.59, 0], [0, 0, -2.07]]}, {"site": "S2", "mean": -1.4, "tensor": [[-0.58, -0.18, -0.16], [-0.16, -1.9, 0.85], [-0.28, 0.87, -1.72]]}]}, "ground_state": {"method": "r²SCAN", "program": "dft", "energy_above_hull_meV_per_atom": 0, "magnetic_order": "none"}, "notes_on_the_results": {"notes": ["The field's k-mesh was a little too coarse. So the response is corrected by two thirds of the change that r²SCAN shows from that mesh to a converged one, since HSE06's electronic permittivity changed by about that share in our tests. Uncorrected, its mean is 5.24."]}, "run_times": {"this_property": ["HSE06 single point (18 atoms, 18 k-points): 63 s on 16 vCPUs (Intel Xeon).", "HSE06 DFPT permittivity and Born charges with their ground state (18 atoms, 18 k-points): 12 min on 16 vCPUs (Intel Xeon).", "r²SCAN DFPT permittivity and Born charges with their ground state, 2 runs (18 atoms): 44 s (18 k-points) and 2.7 min (36 k-points, 144-point k-mesh for the field's response in a reduced basis) on 16 vCPUs (Intel Xeon).", "Together these used 4.5 vCPU-hours."]}}